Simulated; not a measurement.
{"formula": "GdFeO3", "space_group": "Pnma", "property": "the elastic constants, and the bulk, shear and Young's moduli", "method": {"name": "small strains, starting from the crystal as relaxed in vdW-DF3-opt2", "program": "VASP 6.6.1", "run_in": "vdW-DF3-opt2", "as_run": ["VASP strained the relaxed crystal, in vdW-DF3-opt2."], "in_general": "The cell is strained slightly along each independent direction, its atoms are relaxed, and the elastic constants are read from the stresses, in the ground state's own method and magnetic order. The moduli are Hill's means for a dense polycrystal at 0 K. They say how a perfect crystal gives at first, and nothing of when it yields or breaks. Our DFT code, VASP or ABINIT gives the forces and stresses, and our own scripts fit the constants to them. Outside our DFT code they also relax the atoms, and they correct VASP's stress for its cutoff."}, "notes": ["VASP strained the relaxed crystal, in vdW-DF3-opt2."], "values": {"bulk_modulus_in_GPa": 175, "shear_modulus_in_GPa": 72, "Young's_modulus_in_GPa": 190}, "structure": {"cell": {"a": 5.645, "b": 7.616, "c": 5.307}, "sites": [["Gd", "4c", 0.0689, 0.25, 0.4818], ["Fe", "4a", 0, 0, 0], ["O", "4c", 0.4661, 0.25, 0.604], ["O", "8d", 0.1965, 0.5535, 0.6944]], "relaxed_in": "vdW-DF3-opt2", "starting_structure": "a measured one from the Crystallography Open Database"}, "notes_on_the_results": {"notes": ["Elastic constants in GPa (atoms relaxed under strains of about 1%, x along a and y in the plane of a and b): C₁₁ = 264, C₁₂ = 144, C₁₃ = 135, C₂₂ = 250, C₂₃ = 124, C₃₃ = 262, C₄₄ = 80.6, C₅₅ = 59.7, C₆₆ = 105.", "A polycrystal, by Hill's mean: bulk modulus 175 GPa, shear modulus 72.0 GPa, Young's modulus 190 GPa, Poisson's ratio 0.32."]}, "run_times": {"this_calculation": ["The learned potential PET-OMat, finite-difference Hessian to precondition DFT's relaxation, 7 runs (20 atoms): 10 to 16 s each on 4 vCPUs (AMD EPYC), summing to 82 s.", "VASP, vdW-DF3-opt2 relaxation in a fixed cell for the elastic constants, 7 runs (20 atoms, 240 k-points, spin-polarised): from 11 min (3 steps) to 78 min (4 steps) on 32 vCPUs, summing to 5.2 h.", "Together these used 167 vCPU-hours."]}}